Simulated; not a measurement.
{"formula": "TaAu4Zn5", "space_group": "P4/mmm", "property": "optical response and colour of a metal", "method": {"name": "r²SCAN", "program": "dft", "known_error": "In our tests on 21 metals, its reflectance near 633 nm missed the measured one by 4 percentage points in the median, but by 19 to 28 in copper, TiN and AuAl₂, and in an earlier test by 38 in VN."}, "notes": ["The spectrum is that of independent particles, without local fields or spin–orbit coupling. The free electrons' damping isn't calculated, but taken as 0.1 eV. The transitions between bands are smeared by 0.1 eV, and their lifetimes, which would smooth peaks and dips, are left out.", "A reflectance is a flat surface's at normal incidence, and the colour is that of its mirror reflection in daylight. They and ε are means over polarisations. The film is free-standing and has that mean ε, and the sunlight is AM1.5G. The sphere is far smaller than the wavelength, and a value for a range is a mean over photon energy.", "r²SCAN puts the filled d bands of Au too high, so any transitions from them begin too low, in a true metal by some tenths of an eV.", "The lowest plasmon is taken as the first energy at which ε₁ rises through zero with an ε₂ under 2, or under 5 if that zero is sharp. The strongest peak of energy loss can lie far higher. Over 8 eV ε₁ often grazes zero, so the plasmon can be many eV wide, and another zero could have counted. Its energy hasn't been tested against measurement."], "structure": {"cell": {"a": 2.935, "c": 18.16}, "sites": [["Ta", "1a", 0, 0, 0], ["Au", "2g", 0, 0, 0.2032], ["Au", "2g", 0, 0, 0.401], ["Zn", "1d", 0.5, 0.5, 0.5], ["Zn", "2h", 0.5, 0.5, 0.1046], ["Zn", "2h", 0.5, 0.5, 0.3015]], "relaxed_in": "r²SCAN", "starting_structure": "a calculated one from the Alexandria database"}, "values": {"unscreened_plasma_energy_of_free_electrons_eV": 6.46, "least_unscreened_plasma_energy_over_polarisations_eV": 5.78, "polarisation_of_plasmon_and_onset": "across c", "lowest_plasmon_eV": 12.32, "interband_onset_eV": null, "reflectance_percent": {"450 nm": 63, "550 nm": 62, "633 nm": 62, "650 nm": 63}, "permittivity_at_633_nm": {"ε1": -8.2, "ε2": 18}, "interband_ε2": {"0.5 eV": 98, "0.75 eV": 59, "1 eV": 36, "1.25 eV": 22, "1.5 eV": 18, "2 eV": 18, "3 eV": 11, "5 eV": 6.4}, "plasmonic_quality_−ε1/ε2_at_633_nm": 0.45, "colour_CIELAB": {"L*": 83, "a*": -1, "b*": -1, "C*": 1}, "sunlight_absorbed_by_an_opaque_piece_percent": 28, "daylight_through_a_10_nm_film_percent": 22, "width_of_hyperbolic_range_eV": 0.0, "absorption_of_a_small_sphere_in_water_um2_per_um3": {"400 to 700 nm": 16, "700 to 1350 nm": 3.8}, "mean_interband_ε2_from_800_to_2500_nm": 42}, "ground_state": {"method": "r²SCAN", "program": "dft", "energy_above_hull_meV_per_atom": 46, "magnetic_order": "none"}, "notes_on_the_results": {"notes": ["The free electrons' plasma energy is 6.46 eV (6.8 across c and 5.8 along c). The plasmon is given for light polarised across c, where the crystal conducts best. With the transitions between bands, the lowest plasmon lies at 12.32 eV, where that polarisation's ε₁ rises through zero and ε₂, with the free electrons' part, is 1.8.", "For light polarised across c, the ε₂ of the transitions between bands is already over 1 at 0.3 eV, the lowest energy that is looked at, so no onset is given. A clear window, in which it stays under 1 just above the plasmon, is looked for only where the plasmon lies under 5 eV.", "At 633 nm, depending on the polarisation, it reflects 61% across c and 66% along c, a contrast of 5 points.", "The absorption of a small sphere of it in water has no strong, clear peak between 0.5 and 5 eV, but rises to 80 μm² per μm³ by 5 eV. The sphere's plasmon needs ε₁ near −3.5 and a small ε₂."]}, "run_times": {"this_property": ["r²SCAN single point with independent-particle optics (10 atoms, 484 k-points, 242-point k-mesh for the optics, 130 bands, k·p interpolation between the k-points): 96 s on 4 vCPUs (AMD EPYC)."]}}